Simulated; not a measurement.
{"formula": "CrMn2Pt", "space_group": "I4/mmm", "property": "magnetic ground state among collinear orders", "method": {"name": "r²SCAN", "program": "dft", "known_error": "On metals of V to Ni other than oxides and halides in our tests, it told rightly whether a magnet has a net moment or is an antiferromagnet in 82 of 96, made strong magnets' net moments 14% too large on average, and gave moments to 13 of 22 that have no magnetic order. Its competing phases and elements may have used any of our builds. Put on one zero, their energies agreed within 0.13 meV per atom in nine of ten, but about one magnetic run in fifty ended in another state."}, "notes": ["The moments are spins alone, and a site's is that within a sphere whose radius is about 0.4 of its atom's shortest bond.", "The values with spin–orbit coupling rest on a further run, with no atom moved and the spins started along c. All the others leave it out.", "Moments that are too large can reverse the polarisation's sign, as they do in iron.", "In our tests r²SCAN made most magnetic metals' net moments too large, a few by over half. A weak moment can be several times too large, and even a large one may not be real.", "r²SCAN's large moments on Mn made several metals' volumes over 5% too large in our tests."], "caution": "Some of these results are doubtful; see the notes after them.", "values": {"magnetic_order": "ferrimagnetic", "kind_of_order_is_decided_in_this_method": true, "net_moment_μB_per_formula_unit": 4.47, "magnetisation_T": 0.89, "site_moments_μB": {"Cr": -3.35, "Mn": 3.88, "Pt": 0.26}, "spin_polarisation_at_fermi_level_percent": -3, "with_spin_orbit": {"sizes_of_spin_moments_μB": {"Cr": 3.34, "Mn": 3.87, "Pt": 0.26}, "net_spin_moment_μB_per_formula_unit": 4.45}, "without_it_on_the_same_k_points": {"sizes_of_spin_moments_μB": {"Cr": 3.35, "Mn": 3.88, "Pt": 0.25}, "net_spin_moment_μB_per_formula_unit": 4.44}, "list_of_orders": [{"order": "the ground state's order (spins opposed in all of the Cr–Mn pairs at 2.71 Å, none of the Mn–Mn pairs at 2.84 Å and none at 3.63 Å)", "energy_meV_per_magnetic_atom": 0}, {"order": "spins opposed in 3/4 of the Cr–Mn pairs at 2.71 Å, half of the Mn–Mn pairs at 2.84 Å and half at 3.63 Å", "energy_meV_per_magnetic_atom": 115}, {"order": "spins opposed in half of the Cr–Mn pairs at 2.71 Å, all of the Mn–Mn pairs at 2.84 Å and none at 3.63 Å", "energy_meV_per_magnetic_atom": 157}]}, "structure": {"cell": {"a": 4.016, "c": 7.256}, "sites": [["Cr", "2a", 0, 0, 0], ["Mn", "4d", 0, 0.5, 0.25], ["Pt", "2b", 0, 0, 0.5]], "relaxed_in": "r²SCAN", "starting_structure": "a calculated one from the Alexandria database"}, "ground_state": {"method": "r²SCAN", "program": "dft", "energy_above_hull_meV_per_atom": 0}, "notes_on_the_results": {"notes": ["By their coarse meshes of k-points, the list's energies can be several meV off.", "The polarisation is averaged over about 0.1 eV, and is negative since it favours the minority spin.", "Spins are opposed in all of the Cr–Mn pairs at 2.71 Å and in none of the Mn–Mn pairs at 2.84 Å.", "This is the lowest state found from nine collinear starts. The list's distances and energies, per Cr or Mn atom, are from rougher runs with fewer k-points, on the structure relaxed from parallel spins. Some spins of a parallel start turned over by themselves, so there is no relaxed parallel state to compare with. The list leaves out further states, from +178 up."]}}